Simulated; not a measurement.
{"title": "Selective deposition: Co(iPr-amd)₂ [bis(N,N'-diisopropylacetamidinato)cobalt] on a layer of the inhibitor SiMe₃(NMe₂) [(dimethylamino)trimethylsilane] on methylated amorphous SiO₂ (a model of SiOCH), with 2.8 Si–CH₃ and 1.4 OH per nm²", "layer": {"each_molecule_binds_by": "SiMe₃(NMe₂) + H* → SiC₃H₉* + C₂H₇N", "molecules_in_the_full_cell": 1, "molecules_per_nm2": 0.7, "note": "The layer is taken as given here, whether or not it would form and last at a process's temperature."}, "notation": "A star marks what is bound to the surface, and an inhibitor's group is written as its formula in square brackets.", "series": [{"series": "Selective deposition: Co(iPr-amd)₂ [bis(N,N'-diisopropylacetamidinato)cobalt] on a layer of SiMe₃(NMe₂) [(dimethylamino)trimethylsilane] on each surface", "what_changes": "the surface"}, {"series": "Selective deposition: each precursor on a layer of SiMe₃(NMe₂) [(dimethylamino)trimethylsilane] on methylated amorphous SiO₂ (a model of SiOCH), with 2.8 Si–CH₃ and 1.4 OH per nm²", "what_changes": "the precursor"}, {"series": "Selective deposition: Co(iPr-amd)₂ [bis(N,N'-diisopropylacetamidinato)cobalt] on a layer of each inhibitor on methylated amorphous SiO₂ (a model of SiOCH), with 2.8 Si–CH₃ and 1.4 OH per nm²", "what_changes": "the inhibitor"}], "method": {"slab": "The slab was cut from a glass that the learned potential PET-MAD-S 1.6 quenched from the melt, and that r²SCAN+rVV10 relaxed to zero stress. Its lower part is held, and the cut bonds there are capped with H or OH. That potential chose which silanols to condense, and CH₃ then took the place of four of the six OH that were left. One OH lies in the open, and the other is sheltered, on a Si that also bears a CH₃. r²SCAN+rVV10 relaxed that, and found none of a learned potential's annealed forms lower. Learned potentials proposed the layer's packing. For this record DFT relaxed all but the 34 held atoms of the slab's 121 (Si₃₀C₇H₂₈O₅₆), in a periodic cell of 12.05 by 12.04 Å at 91° (1.45 nm²) that is 30 Å high.", "dft": "Plane-wave PAW DFT, with a cutoff of 540 eV (around which the plane waves fade out), the Γ point alone, Gaussian smearing of 0.01 eV and a dipole correction. Each gas is one molecule in a box, at the same cutoff. Structures were converged on r²SCAN+rVV10's own forces, to 0.05 eV/Å, or at worst 0.1, unless a doubt says otherwise, by our optimiser, in which a learned potential only chooses the next point. Each energy is then a single point with a search for lower electronic states, magnetic ones included. The values in HSE06-D3(BJ), optB88-vdW, rev-vdW-DF2 and ωB97M-V are such single points on r²SCAN+rVV10's structures, and not those methods' own minima or saddles.", "search": "The structures were proposed by the potential PET-MAD (PET-MAD-S 1.6, learned from r²SCAN without spin), with D3(BJ) added. For binding, the whole precursor was dropped on the layer from up to 30 starts, and the lowest were briefly annealed with the layer. A reaction's own start counts as bound too, unless the potential's way in to it has a hump that would hinder it. A lower start behind such a hump is noted, or listed as a reaction if it binds by over 1.8 eV. Each search's energies count from the lowest, in DFT, of a few forms of the layer alone, among them any lower one that it had itself made. These reactions were searched, unless a note says otherwise: the sort that is fastest on the clean face and up to two others, at the roomiest places that the layer leaves, and the likeliest of a few sorts of attack on the inhibitor. For each, the precursor was lowered into the layer from up to 30 starts, held with its bonds half made, and annealed. The lowest structures were climbed to saddles, or scanned along those bonds. Where the top was low, the precursor was also drawn back out by stages, to look for a higher point on its way in. DFT then converged the best path's top and its products, but didn't follow the path between them. A saddle has a negative curvature in DFT along the reacting bonds, and may have soft unstable motions besides. Where none was reached, the top is a structure that springs held, without the springs' energy, which can lie above or below the true saddle. Where the way in has a top too, the values are for the one whose free energy at 500 K is estimated to be higher, and each rate takes whichever is higher by its own method and temperature. A second learned potential also annealed some of the best structures, and its structure is used where DFT found that clearly lower. A lower pose or path, or another reaction altogether, may exist.", "warnings": "The optimiser's points go through the program's interface for dynamics, which can warn of a trajectory's energy whenever the search jumps to an unrelated structure. A real change of electronic state at a given structure shows against its single point, and is then listed as a doubt.", "states": "All of these are r²SCAN+rVV10's, unless a key names another method. An atom's number is its place in the cell, and a bonded neighbour is any atom within about 1.3 times the sum of the covalent radii, which at a saddle can be a mere contact. Energies count from the surface before the step, with any arriving gas far away. Atoms' moments are Hirshfeld's. A slab's gap and edges are those of the whole thin slab at its k-points, surface states and underside included, so they aren't the material's own. The dipole is the whole cell's, and is positive where its positive end is on top. The room above a site is the mean distance to the inhibitors' nearest heavy atom from points 1.5, 3 and 4.5 Å above it, each counted up to 6 Å. Positions are those of the precursor and the atoms that hold it, with the vacuum along +z.", "rates": "Rates are by transition-state theory, from each named method's energies on r²SCAN+rVV10's structures, with a value for each temperature. The spread is the range of the methods' logarithms. rev-vdW-DF2 and optB88-vdW are close kin, so their agreement shows little. Gases are ideal, with their translation, rigid rotation, symmetry number and spin. Estimated vibrations come from a rule of ours, which turns a gas's rigid motions into soft vibrations and is fitted to calculated ones, so their prefactors are only typical ones. On 919 calculated states, most of them outside that fit, it misses the free energy's thermal part by 12% on average (about 13-fold in a rate at 280 °C), and by far more with bulky ligands, so it's shifted to match a like calculated state where there is one. For a bulky precursor that is bonded or reacting on an insulator's layer, that shift instead comes from fits of ours to how tightly its structure is held, made on about 4,000 calculated states. With each face left out in turn, they miss those states' thermal part by 5% on average (about threefold in a rate at 250 °C). They're less sure in the most crowded states, and at a top that is no saddle. Every site is taken to cover 0.2 nm², to match the calculated one, to ignore its neighbours and to trap each molecule that strikes it while it's empty. Desorption follows from that by detailed balance. “At once” marks a constant over kT/h, about 10¹³ s⁻¹, where this theory fails and no spread is given. A reaction's rate is how fast an unreacted site is converted for good, if that were its only reaction. A product can fall back until its by-product leaves, or until a further step uses it up, which is assumed to take a second. Only the time that a site spends unreacted is counted, so a rate can exceed that step's. The rate includes the wait for a molecule, so it can't exceed the collisions, and methods that all reach that limit may still differ on the barrier. Tunnelling, other conformers and a weakly bound molecule's free gliding are left out, so the spread isn't the whole error. These are single steps on an ideal face, and not rates of growth."}, "known_errors": ["This method's transition states missed our check against measurements: r²SCAN+rVV10 put 18 of 19, mostly of small molecules on silicon and metals, lower against the gas than experiments do, and was off by 0.38 eV on average (76% of their mean size, or 3.7 decades in a rate at 250 °C), and rev-vdW-DF2 by 0.30 eV (59%). A second check judged r²SCAN+rVV10's mean errors by pass marks that we fixed beforehand. Its measurements are mostly of small molecules, and its desorptions mostly of weakly bound ones, near 200 K. The 55 free-energy barriers to desorption from metals were 22% off, mostly too high, which passes, but is no better than guessing one value for all (rev-vdW-DF2 was 30% off, mostly too low, and misses). Without Au and Ag r²SCAN+rVV10's error is 32%, which would miss. The 31 on bare oxides and graphite were 18% off, which passes (rev-vdW-DF2 was 29% off, and misses). The 20 prefactors of desorption were 1.5 decades off, mostly too high, which only just passes, but is no better than guessing one value for all. The 16 free-energy barriers to a first reaction on metals were 26% off, mostly too low, which misses (rev-vdW-DF2 was 26% off, mostly too low, and misses). The 14 free-energy barriers to a layer's decomposition on metals were 51% off, mostly too high, which misses, and is no better than guessing one value for all (rev-vdW-DF2 was 50% off, and misses). The worst was four times too high, in a perfect layer that left its fragments no free site, and 3 more layers gave no value. The 10 chances that a precursor reacts at a collision were 4.2 decades off, too high in 8, which misses, and is no better than guessing one value for all (rev-vdW-DF2 was 4.0 decades off, too high in 8, and misses). About half of those references are our estimates from the dose that saturates a face, whereas the calculation is for its best site. The 12 chances that H₂ or CH₄ reacts at a collision with a metal were 1.6 decades off, too high in 12, which passes (rev-vdW-DF2 was 1.0 decades off, too high in 10, and passes). The 43 full layers' densities were 27% off, which misses. On metals the outcome was right for 42 of 43 molecules that react on heating, and 18 of 27 that leave whole, which misses. Another 5 of its slowest cases hadn't ended. No rate was checked for a precursor of Mo, Ru or Hf, on a native oxide, or for any precursor on a layer.", "The layer is one packing in a small periodic cell, on an ideal slab, and a missing molecule repeats in every cell. A real layer has a range of gaps, and boundaries and dirt, and can spread aside to make room. A co-reactant can also change it, as by hydrolysing a silane's remaining ligands. So these numbers don't say whether a real film grows. No barrier in a layer has been checked against a measurement.", "Forty cases on layers were searched again, from another seed and with twice the effort. In r²SCAN+rVV10, 76 bound states moved by 0.06 eV on average (5% of the binding), and three were lower by 0.2 to 0.9 eV. 126 reactions' tops moved by 0.15 eV (13% of their mean distance from the gas's level): 12 were lower by 0.2 to 1.3 eV, and 14 higher by 0.2 to 1.0. So the fastest rate at 250 °C moved over a hundredfold on 17 of 75 faces. Both searches share their potentials and their rules for sites, and can miss the same path.", "Outside the rates, energies are electronic ones, extrapolated to no smearing, with no zero-point, thermal or entropy terms and no spin–orbit coupling. They hold for this slab and coverage, and the slab's size wasn't varied for this case.", "These are calculated steps on ideal slabs, and no forecast of whether or where a film grows, even where the methods agree. A rule that we built on such steps called 22 of 50 published cases of selective deposition rightly (44%), where always saying “no selectivity” gets 25.", "The SiOCH slab may not be in its lowest form. "], "doubts": ["This is one patch of 1.5 nm² of one glass, whose sites differ from each other and from other patches'. It has strained small rings, and hollows about 5 Å deep. Its methyls are all on top, where a real low-k film also has them inside, and often pores."], "on_the_full_layer": {"the_layer_alone": {"room_above_the_roomiest_site_Å": 6.0, "gap_eV": {"r²SCAN+rVV10": 5.81, "HSE06-D3(BJ)": 6.68}, "band_edges_from_the_vacuum_eV": {"r²SCAN+rVV10": {"highest_filled": -7.05, "lowest_empty": -1.24}, "HSE06-D3(BJ)": {"highest_filled": -7.72, "lowest_empty": -1.04}}, "dipole_e_Å": 0.0}, "binding": {"value": {"quantity": "adsorption energy of the whole precursor, which is negative where it binds", "eV": {"r²SCAN+rVV10": -0.83, "HSE06-D3(BJ)": -0.95, "optB88-vdW": -1.22, "rev-vdW-DF2": -0.74, "ωB97M-V": -0.99}, "agreement": "The slab's 5 methods with dispersion agree on the sign, and span 0.48 eV, or 58% of r²SCAN+rVV10's value."}, "held_by": "no bond or hydrogen bond, going by distances", "shortest_distances_Å": {"its H to the face's O": 2.49}, "height_of_its_Co_above_the_undisturbed_layer's_highest_heavy_atom_Å": 1.0, "bader_charge_of_the_bound_molecule_e": 0.01}, "reactions": [{"sort": "exchange of its iPr-amd with the face's O–H", "equation": "O–H* + Co(iPr-amd)₂ → O–Co(iPr-amd)* + HiPr-amd"}, {"sort": "an attack across the Si–O bond that anchors the inhibitor", "equation": "O–[C₃H₉Si]* + Co(iPr-amd)₂ → O–Co(iPr-amd)* + [C₃H₉Si]iPr-amd", "outcome": "DFT converged a saddle, which in the learned potential leads from the whole precursor to the products. On the way in between the inhibitors, the potential found no hump that lay above both its own top of the reaction and a level 1.1 eV under the gas.", "values": [{"quantity": "energy of the saddle, from the layer and the gas apart", "eV": {"r²SCAN+rVV10": 1.43, "HSE06-D3(BJ)": 1.53, "optB88-vdW": 1.15, "rev-vdW-DF2": 1.67, "ωB97M-V": 1.11}, "agreement": "The slab's 5 methods with dispersion agree on the sign, and span 0.56 eV, or 39% of r²SCAN+rVV10's value."}, {"quantity": "barrier, from the bound precursor to the saddle", "eV": {"r²SCAN+rVV10": 2.26, "HSE06-D3(BJ)": 2.48, "optB88-vdW": 2.37, "rev-vdW-DF2": 2.41, "ωB97M-V": 2.1}, "agreement": "The slab's 5 methods with dispersion span 0.38 eV, or 17% of r²SCAN+rVV10's value."}, {"quantity": "reaction energy with all the products on the surface, from the layer and the gas apart", "eV": {"r²SCAN+rVV10": 0.46, "HSE06-D3(BJ)": 0.5, "optB88-vdW": 0.14, "rev-vdW-DF2": 0.69, "ωB97M-V": 0.1}, "agreement": "The slab's 5 methods with dispersion agree on the sign, and span 0.59 eV, or 128% of r²SCAN+rVV10's value."}, {"quantity": "reaction energy with its last product in the gas, from the layer and the gas apart", "eV": {"r²SCAN+rVV10": 1.27, "HSE06-D3(BJ)": 1.28, "optB88-vdW": 1.12, "rev-vdW-DF2": 1.15, "ωB97M-V": 1.2}, "agreement": "The slab's 5 methods with dispersion agree on the sign, and span 0.16 eV, or 13% of r²SCAN+rVV10's value."}], "states": [{"state": "the reaction's top", "energy_eV": 1.43, "lengths_Å": {"Si109–N126": 1.99, "Co122–O106": 2.26, "Si109–O106": 2.01, "Co122–N126": 2.17, "Co122–N129": 2.09}, "height_of_its_Co_above_the_undisturbed_layer's_highest_heavy_atom_Å": -0.1, "bonded_neighbours_Å": {"O106": "Si71 1.61, Si109 2.01", "Si109": "C118 1.87, C114 1.89, C110 1.92, N126 1.99, O106 2.01", "Co122": "N156 1.98, N129 2.09, N153 2.15, N126 2.17", "N126": "C127 1.40, C124 1.50, Si109 1.99, Co122 2.17"}, "bader_charges_e": {"O106": -1.62, "Si109": 2.99, "Co122": 1.25, "N126": -1.36}, "moments_muB": {"cell": 3.0, "Co122": 2.6}, "gap_eV": {"r²SCAN+rVV10": 1.88, "HSE06-D3(BJ)": 3.74}, "dipole_e_Å": 0.59}, {"state": "the products on the surface", "energy_eV": 0.46, "lengths_Å": {"Si109–N126": 1.79, "Co122–O106": 1.93, "Si109–O106": 3.41, "Co122–N126": 2.5, "Co122–N129": 2.21}, "height_of_its_Co_above_the_undisturbed_layer's_highest_heavy_atom_Å": -0.3, "bonded_neighbours_Å": {"O106": "Si71 1.57, Co122 1.93", "Si109": "N126 1.79, C114 1.85, C118 1.87, C110 1.87", "Co122": "O106 1.93, N153 2.02, N156 2.13, N129 2.21", "N126": "C127 1.41, C124 1.50, Si109 1.79"}, "bader_charges_e": {"O106": -1.55, "Si109": 2.99, "Co122": 1.27, "N126": -1.48}, "moments_muB": {"cell": 3.0, "Co122": 2.61}, "gap_eV": {"r²SCAN+rVV10": 1.75, "HSE06-D3(BJ)": 3.6}, "dipole_e_Å": 0.75}, {"state": "the surface without what leaves", "energy_eV": 1.27, "lengths_Å": {"Co122–O106": 1.79}, "height_of_its_Co_above_the_undisturbed_layer's_highest_heavy_atom_Å": -0.8, "bonded_neighbours_Å": {"O106": "Si71 1.59, Co122 1.79", "Co122": "O106 1.79, N153 1.96, N156 1.97"}, "bader_charges_e": {"O106": -1.5, "Co122": 1.18}, "moments_muB": {"cell": 3.0, "Co122": 2.57, "O106": 0.13, "N156": 0.11}, "gap_eV": {"r²SCAN+rVV10": 2.04, "HSE06-D3(BJ)": 3.94}, "dipole_e_Å": 0.67}]}], "rates": {"celsius": [150, 250, 350], "gas_pressure_Pa": 10, "log10_collisions_with_a_site_per_second": [4.1, 4.1, 4.1], "the_whole_molecule": {"vibrations": "estimated", "entropy_of_adsorption_J_per_mol_K_at_250_C_and_1_bar": -231, "desorption": {"log10_rate_constant_per_second": {"r²SCAN+rVV10": [11.4, "at once", "at once"], "rev-vdW-DF2": [12.5, "at once", "at once"], "optB88-vdW": [6.7, 9.3, 11.0], "HSE06-D3(BJ)": [9.9, 11.9, "at once"], "ωB97M-V": [9.5, 11.5, 12.9], "spread": [5.8, null, null]}}, "log10_share_of_sites_taken_if_it_did_not_react": {"r²SCAN+rVV10": [-7.3, -9.0, -10.1], "rev-vdW-DF2": [-8.3, -9.8, -10.8], "optB88-vdW": [-2.6, -5.2, -6.9], "HSE06-D3(BJ)": [-5.8, -7.8, -9.1], "ωB97M-V": [-5.4, -7.4, -8.8], "spread": [5.7, 4.6, 3.9]}}, "reactions": [{"equation": "O–H* + Co(iPr-amd)₂ → O–Co(iPr-amd)* + HiPr-amd"}, {"equation": "O–[C₃H₉Si]* + Co(iPr-amd)₂ → O–Co(iPr-amd)* + [C₃H₉Si]iPr-amd, where the inhibitor's group is in square brackets", "vibrations": "estimated", "over_its_transition_state_from_the_bound_molecule": {"log10_prefactor_per_second_at_250_C": 8.4, "log10_rate_constant_per_second": {"r²SCAN+rVV10": [-18.8, -13.6, -10.0], "rev-vdW-DF2": [-20.5, -15.0, -11.2], "optB88-vdW": [-20.1, -14.6, -10.9], "HSE06-D3(BJ)": [-21.4, -15.7, -11.8], "ωB97M-V": [-16.8, -12.0, -8.7], "spread": [4.6, 3.7, 3.1]}}, "log10_rate_per_site_per_second_if_it_were_the_only_reaction": {"r²SCAN+rVV10": [-26.0, -22.5, -20.1], "rev-vdW-DF2": [-28.9, -24.8, -22.0], "optB88-vdW": [-22.7, -19.8, -17.8], "HSE06-D3(BJ)": [-27.2, -23.5, -20.9], "ωB97M-V": [-22.1, -19.4, -17.5], "spread": [6.8, 5.4, 4.5]}}]}}, "run_times": ["annealing of the layer with the learned potential PET-MAD and D3(BJ) (121 atoms): 353 s on 16 vCPUs (AMD EPYC).", "search for the precursor's poses on the layer with the learned potential PET-MAD and D3(BJ) (176 atoms): 1,345 s on 16 vCPUs (AMD EPYC).", "search for the precursor's reaction in the layer with the learned potential PET-MAD and D3(BJ), 2 runs (176 atoms): 4,329 to 4,886 s each on 16 vCPUs (AMD EPYC, Intel Xeon).", "r²SCAN+rVV10 relaxation of a molecule in the DFT code, with the learned potential PET-MAD choosing the steps, 2 runs (40 to 55 atoms): 118 to 603 s each on 16 vCPUs (AMD EPYC, Intel Xeon).", "r²SCAN+rVV10 single point of a molecule in the DFT code, with a search for lower electronic states, 2 runs (40 to 55 atoms): 81 to 136 s each on 16 vCPUs (AMD EPYC, Intel Xeon).", "r²SCAN+rVV10 relaxation, with the learned potential PET-MAD choosing the steps, 11 runs (121 to 176 atoms): 27 to 1,259 s each on 16 vCPUs (AMD EPYC, Intel Xeon).", "anneals by molecular dynamics, and relaxations with a learned potential, and not DFT, 3 runs (176 atoms): 162 to 174 s each on one shared H100.", "r²SCAN+rVV10 single point, with a search for lower electronic states, 9 runs (121 to 176 atoms): 78 to 758 s each on 16 vCPUs (AMD EPYC, Intel Xeon).", "r²SCAN+rVV10 search for a saddle in the DFT code, with the learned potential PET-MAD choosing the steps, 5 runs (176 atoms): 525 to 2,918 s each on 16 vCPUs (AMD EPYC, Intel Xeon).", "r²SCAN+rVV10 relaxation of a molecule in the DFT code, with the learned potential PET-MAD choosing the steps (28 atoms): 68 s on 8 vCPUs (AMD EPYC).", "r²SCAN+rVV10 single point of a molecule in the DFT code, with a search for lower electronic states (28 atoms): 64 s on 8 vCPUs (AMD EPYC).", "search for a free molecule's chelates with the learned potential PET-MAD and D3(BJ), 2 runs (40 atoms): 81 to 84 s each on 8 vCPUs (AMD EPYC).", "rev-vdW-DF2 single point, with a search for lower electronic states (121 atoms): 50 s on 16 vCPUs (AMD EPYC).", "optB88-vdW single point, with a search for lower electronic states (121 atoms): 70 s on 16 vCPUs (AMD EPYC).", "HSE06-D3(BJ) single point, with a search for lower electronic states (121 atoms): 13 s on one H200.", "ωB97M-V single point, with a search for lower electronic states (121 atoms): 31 s on one H200.", "rev-vdW-DF2 single point of a molecule in the DFT code, with a search for lower electronic states, 2 runs (40 to 55 atoms): 70 to 80 s each on 16 vCPUs (AMD EPYC, Intel Xeon).", "optB88-vdW single point of a molecule in the DFT code, with a search for lower electronic states, 2 runs (40 to 55 atoms): 66 to 127 s each on 16 vCPUs (AMD EPYC, Intel Xeon).", "HSE06-D3(BJ) single point of a molecule in the DFT code, with a search for lower electronic states, 3 runs (28 to 55 atoms): 89 to 750 s each on 16 vCPUs (Intel Xeon).", "a run of the DFT code that needed more memory, 2 runs (55 to 176 atoms): 425 to 2,561 s each on 16 vCPUs (Intel Xeon).", "ωB97M-V single point of a molecule in the DFT code, with a search for lower electronic states (55 atoms): 1,869 s on 32 vCPUs (Intel Xeon).", "rev-vdW-DF2 single point of a molecule in the DFT code, with a search for lower electronic states (28 atoms): 80 s on 8 vCPUs (Intel Xeon).", "optB88-vdW single point of a molecule in the DFT code, with a search for lower electronic states (28 atoms): 25 s on 8 vCPUs (AMD EPYC).", "ωB97M-V single point of a molecule in the DFT code, with a search for lower electronic states, 2 runs (28 to 40 atoms): 221 to 271 s each on 16 vCPUs (Intel Xeon).", "rev-vdW-DF2 single points on 7 structures in the DFT code, with a search for lower electronic states (176 atoms): 1,071 s on 16 vCPUs (Intel Xeon).", "optB88-vdW single points on 7 structures in the DFT code, with a search for lower electronic states (176 atoms): 742 s on 16 vCPUs (AMD EPYC).", "HSE06-D3(BJ) single points on 7 structures in the DFT code, with a search for lower electronic states (176 atoms): 9,312 s on 16 vCPUs (Intel Xeon).", "ωB97M-V single points on 7 structures in the DFT code, with a search for lower electronic states (176 atoms): 25,329 s on 32 vCPUs (Intel Xeon)."]}